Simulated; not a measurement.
{"formula": "Ba2GaSbO6", "space_group": "Fm-3m", "property": "lattice thermal conductivity", "of": {"temperature_K": 300}, "method": {"name": "the phonons' Boltzmann equation with three-phonon, four-phonon and isotope scattering, and wave-like tunnelling between branches, on forces from r²SCAN", "program": "The DFT code, phono3py 4.13 and FourPhonon 1.3, with our own scripts for the force constants", "known_error": "In our test of r²SCAN near 300 K on 44 crystals that are bonded in three dimensions, it lay typically 13% above single crystals' measured values and 50% above polycrystals', and one in ten was off by a factor of 2."}, "notes": ["The crystal is taken as perfectly ordered, and any mixing of its elements on one kind of site, as in a solid solution, would usually lower the conductivity, and greatly if their masses differ widely.", "The conductivity is a mean over directions, for the perfect lattice as it is at 0 K, whether or not that survives to this temperature.", "The force constants were fitted to the forces in 52 randomly displaced supercells, with Born charges found by perturbation theory with r²SCAN.", "The strongest bonds set the cubic forces' share, which says little of a loosely held atom.", "The carriers' medians are weighted by the heat that each mode carries, and that of the free path needn't be the product of the other two. These medians follow whichever modes still carry the heat, so more scattering can raise them.", "Branches are counted from the lowest at each wavevector.", "The phonons' mesh has 729 wavevectors, and a listed mode's share of the heat is that of all its equivalent wavevectors together. The modes nearest Γ also stand for the longer waves that the mesh misses, so their shares, and those of the lowest frequencies, depend on the mesh.", "Tunnelling between branches is in the conductivity, and is left out of the shares of the heat and of the medians.", "Wavevectors q are in the reciprocal axes of the conventional cell.", "The values leave out spin–orbit coupling.", "The remaining notes are on the crystal's structure and ground state.", "The gap in r²SCAN is typically 20 to 30% too narrow, by our tests."], "structure": {"cell": {"a": 8.059}, "sites": [["Ba", "8c", 0.25, 0.25, 0.25], ["Ga", "4a", 0, 0, 0], ["Sb", "4b", 0.5, 0.5, 0.5], ["O", "24e", 0.2513, 0, 0]], "relaxed_in": "r²SCAN", "starting_structure": "a calculated one from the Alexandria database"}, "values": {"conductivity_W_per_m_K": 7.1, "isotopically_pure_conductivity_W_per_m_K": 7.1, "conductivity_in_100_nm_grains_W_per_m_K": 5.0, "frequency_below_which_heat_is_carried_in_100_nm_grains_cm-1": {"50%": 101, "90%": 333}, "percent_of_heat_by_the_lowest_three_branches_in_100_nm_grains": 54, "lattice_thermal_diffusivity_mm2_per_s": 2.7, "isochoric_heat_capacity_MJ_per_m3_K": 2.6, "heat_carriers": {"median_free_path_nm": 23, "median_speed_km_per_s": 3.3, "median_lifetime_ps": 7.6, "percent_of_heat_capacity_that_carries_half_the_heat": 1.1}, "frequency_below_which_heat_is_carried_cm-1": {"50%": 81, "90%": 263}, "percent_of_heat_by_frequency_cm-1": {"0 to 50": 14, "50 to 100": 49, "100 to 150": 8, "150 to 200": 12, "200 to 250": 4, "250 to 300": 4, "300 to 350": 1, "350 to 400": 1, "400 to 450": 1, "over 450": 4}, "percent_of_heat_by_branch": {"1": 17, "2": 23, "3": 27, "4": 1, "5": 1, "6": 2, "7 to 30": 29}, "modes_that_carry_the_most_heat": [{"branch": 3, "at": "q = (1/9, 1/9, 1/9)", "equivalent_wavevectors": 8, "frequency_cm-1": 53, "speed_km_per_s": 6.4, "lifetime_ps": 33, "percent_of_heat": 12.9}, {"branch": 1, "at": "q = (2/9, 0, 0)", "equivalent_wavevectors": 6, "frequency_cm-1": 38, "speed_km_per_s": 3.9, "lifetime_ps": 49, "percent_of_heat": 4.9}, {"branch": 2, "at": "q = (2/9, 0, 0)", "equivalent_wavevectors": 6, "frequency_cm-1": 38, "speed_km_per_s": 3.9, "lifetime_ps": 49, "percent_of_heat": 4.9}, {"branch": 3, "at": "q = (1/3, 1/9, 1/9)", "equivalent_wavevectors": 24, "frequency_cm-1": 91, "speed_km_per_s": 5.3, "lifetime_ps": 8.0, "percent_of_heat": 4.5}, {"branch": 3, "at": "q = (2/9, 2/9, 0)", "equivalent_wavevectors": 12, "frequency_cm-1": 81, "speed_km_per_s": 5.7, "lifetime_ps": 11, "percent_of_heat": 4.0}, {"branch": 2, "at": "q = (2/9, 2/9, 0)", "equivalent_wavevectors": 12, "frequency_cm-1": 52, "speed_km_per_s": 3.7, "lifetime_ps": 25, "percent_of_heat": 3.8}, {"branch": 2, "at": "q = (1/3, 1/9, 1/9)", "equivalent_wavevectors": 24, "frequency_cm-1": 57, "speed_km_per_s": 3.4, "lifetime_ps": 12, "percent_of_heat": 2.9}, {"branch": 2, "at": "q = (1/9, 1/9, 1/9)", "equivalent_wavevectors": 8, "frequency_cm-1": 26, "speed_km_per_s": 3.2, "lifetime_ps": 20, "percent_of_heat": 1.9}], "heat_capacity_weighted_anharmonic_linewidth_percent_of_frequency": 2.2, "cubic_forces_at_classical_thermal_displacements_percent_of_harmonic": 16, "four_phonon_percent_of_heat_carrying_phonons_scattering": 7, "tunnelling_percent_of_conductivity": 5}, "ground_state": {"method": "r²SCAN", "program": "dft", "energy_above_hull_meV_per_atom": 0, "magnetic_order": "none"}, "notes_on_the_results": {"notes": ["The conductivity would be 7% higher without four-phonon scattering, and 1% higher in the relaxation-time approximation.", "Our own correction for the longest sound waves, which phono3py's mesh samples poorly, gives 13% of the conductivity.", "The grains' walls are taken to scatter every phonon. The conductivity in grains includes 0.36 W/(m K) of tunnelling, which was calculated again with the walls' scattering added to the modes' widths.", "Tunnelling isn't calculated again for the mean values without four-phonon scattering and with one isotope of each element, but is held at 0.37 W/(m K).", "By the fitted force constants, the lowest optical mode at Γ is 135 cm⁻¹, with 100% of its kinetic energy on Ba; and the lowest mode of the waves that double the cell, at L, is 95 cm⁻¹, moving the atoms mostly across the wavevector, with 70% of its kinetic energy on Ba, 19% on Sb and 11% on O. A mode can be low because its atoms are heavy, so these shares needn't show which atom is held most loosely.", "A separate calculation of its harmonic spectrum, by frozen waves, found no imaginary mode at its own wavevectors."]}, "run_times": {"this_property": ["Drawing of randomly displaced supercells: 1 s on 4 vCPUs (AMD EPYC).", "r²SCAN single point, 24 runs: from 6 s (50 atoms, 9 k-points) to 12 s (50 atoms, 16 k-points) on 16 vCPUs (AMD EPYC), summing to 3.7 min.", "r²SCAN single point, 32 runs: from 13 s (30 atoms, 12 k-points) to 25 s (50 atoms, 2×2×2 k-mesh) on 4 vCPUs (AMD EPYC), summing to 10 min.", "r²SCAN DFPT permittivity and Born charges with their ground state (10 atoms, 6×6×6 k-mesh, further k-points of its own for the field's response): 18 s on 16 vCPUs (AMD EPYC).", "phono3py and FourPhonon, phonon Boltzmann transport with three-phonon scattering and randomly sampled four-phonon processes, after a fit of force constants to given forces (10 atoms, 729 three-phonon q-points): 55 s on 16 vCPUs (AMD EPYC).", "Together these used 2.0 vCPU-hours."]}}